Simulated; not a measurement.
{"formula": "Fe5Ni7", "space_group": "C2/m", "property": "magnetocrystalline anisotropy and orbital moments", "method": {"name": "r²SCAN with spin–orbit coupling, in the projected form, by second variation, summed by tetrahedra, without the spins' canting", "program": "dft", "known_error": "On 20 ferromagnetic metals in our tests, given their measured structures and orders, it had the measured easy direction for 16 and the anisotropy constant within a factor of two for 10, but another order can reverse its sign. r²SCAN has no unique form for spins that can tilt. On 60 random magnets with small cells, in the DFT code but with smearing, older PAW data and coarser k-meshes, the spin–orbit part in its multicollinear form, which we trust less, differed from the projected form's by a median of 21%, and had the other sign for 6."}, "notes": ["The anisotropy field is 2K/M, the magnetic hardness is √(K/μ₀M²), and the bound on the energy product is for a coercivity as large as that field.", "The anisotropy is for 0 K, and includes the dipolar energy. We haven't tested the orbital moments against measurements.", "An element's sites are numbered as they come in the structure.", "The remaining notes are on the crystal's structure and ground state.", "r²SCAN puts the magnetic metals Cr, Fe and Co too low in energy beside many of their compounds, so one that has been made can seem unstable, most of all where that element is among its competing phases.", "r²SCAN can give a metal moments that are too large, or that the real one lacks, and can choose the wrong order."], "structure": {"cell": {"a": 10.682, "b": 3.446, "c": 7.235, "beta": 90.55}, "sites": [["Fe", "2a", 0, 0, 0], ["Fe", "4i", 0.1683, 0, 0.2432], ["Fe", "4i", 0.3382, 0, 0.4922], ["Ni", "2c", 0, 0, 0.5], ["Ni", "4i", 0.1658, 0, 0.7507], ["Ni", "4i", 0.3327, 0, 0.9988], ["Ni", "4i", 0.4977, 0, 0.7497]], "relaxed_in": "r²SCAN", "starting_structure": "a calculated one from the Alexandria database"}, "values": {"anisotropy_constant_MJ_per_m3": 0.47, "anisotropy_energy_meV_per_magnetic_atom": 0.033, "easy_axis": "[−0.65 0 1]", "hard_axis": "[0.70 0 1]", "direction_is_clear_of_the_k_point_error": true, "anisotropy_field_T": 0.69, "magnetic_hardness_parameter": 0.45, "bound_on_the_energy_product_kJ_per_m3": 558, "spin_magnetisation_T": 1.7, "orbital_moments_μB": {"spins along [−0.65 0 1]": {"Fe1": 0.061, "Fe2": 0.057, "Fe3": 0.057, "Ni1": 0.048, "Ni2": 0.057, "Ni3": 0.053, "Ni4": 0.054}, "spins along b": {"Fe1": 0.055, "Fe2": 0.052, "Fe3": 0.053, "Ni1": 0.044, "Ni2": 0.051, "Ni3": 0.044, "Ni4": 0.045}}}, "ground_state": {"method": "r²SCAN", "program": "dft", "energy_above_hull_meV_per_atom": 46, "magnetic_order": "ferromagnetic"}, "notes_on_the_results": {"notes": ["Spin–orbit coupling is added to the collinear state by second variation. In r²SCAN the spin moments within atomic spheres are Fe1 3.03, Fe2 3.02, Fe3 3.01, Ni1 0.83, Ni2 0.81, Ni3 0.74, Ni4 0.74 μB. The magnetic atoms are taken to be those of Fe1, Fe2, Fe3, Ni1, Ni2, Ni3 and Ni4.", "The easiest direction is [−0.65 0 1]. Spins along b cost 0.0325 meV per magnetic atom more, and along [0.70 0 1], the hardest, 0.0608. The barrier between the first two is K = 0.47 MJ/m³, to within about 0.03 from the k-points and how they are summed.", "In meV per magnetic atom, the energy along b less that along [−0.65 0 1] is made of +0.0376 from spin–orbit coupling in second variation with smearing, +0.0015 from removing the smearing and −0.0066 from the dipolar fields between the atoms (without a sample's shape). Half the change in each element's spin–orbit energy is Fe +0.0089, Ni +0.0285. That splits what two elements cause together equally between them, and would add up to the first part if second order were exact.", "Orbital moments are means over a site's atoms, projected on orthogonalised (Löwdin) atomic orbitals, in second variation, and positive where parallel to the atom's spin.", "The dipolar part is summed over the spin density of the run without spin–orbit coupling. It leaves out each atom's field on itself, taking an atom to be all the points that lie nearest to it.", "In its projected form, r²SCAN sees the spin density only along the direction that is being tested, so a tilt of the spins away from that direction has no exchange field. Symmetry lets the spins cant when they lie along some of these directions. The projected form leaves out the energy of that canting, which can exceed the whole anisotropy, and reverse its sign.", "The finest k-mesh has 2,592 points. The directions' energies are summed on it by tetrahedra, which have no smearing but converge more slowly with the k-mesh. The density, the spin and orbital moments and the elements' shares have a Gaussian smearing of 0.1 eV. The PAW data and the cutoff, of 561 eV, are the defaults of the DFT code."]}, "run_times": {"this_property": ["r²SCAN single point (12 atoms, 324 k-points, spin-polarised): 56 s on 8 vCPUs (Intel Xeon).", "NumPy and SciPy, dipolar sum over the spin density: 6 s on 8 vCPUs (Intel Xeon).", "r²SCAN single point with force-theorem magnetic anisotropy, continued from the converged state (12 atoms, 324 k-points, 2,592-point k-mesh for the non-self-consistent bands, spin-polarised): 13 min on 8 vCPUs (Intel Xeon).", "Together these used 1.9 vCPU-hours."]}}